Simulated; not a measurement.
{"series": "Core levels of the products of the adsorption of MoO2Cl2 on the hydroxylated (100) faces of Si and Ge", "what_changes": "the share of Ge", "about": "These values are gathered from the members' own records, and the series may have further members that aren't given here. A pair of members is compared in the methods that have both. The methods disagree on it if two put it in opposite orders, each by more than any stated margin, and it's otherwise too close to tell if one is within that margin. Signs are counted likewise. A percentage is null where the mean size is within the margin. Agreement between methods doesn't show that they're right.", "quantities": [{"quantity": "Mo 3d5/2 binding energy from the clean face's vacuum level, in eV", "methods_and_checks": ["Plane-wave PAW DFT in VASP 6.6.1, as the difference of total energies with and without a core hole, corrected on a surface for the hole's periodic images. Each functional takes the same structure, which r²SCAN+rVV10 in our DFT code relaxed, mostly from a learned potential's proposal. Each element's binding energies are tied to one measured line, so the functionals' agreement on their size shows little, and it's their changes between members that test them. The runs have a frozen core, and on our test molecules r²SCAN's 2p shifts of Al, Si, P and S were on average 6 to 7% larger than all-electron PySCF's, by up to 0.6 eV, and some metals' were off by as large a share or more. A small shift whose initial- and final-state parts nearly cancel can be off by a larger one. A member with unlike atoms of an element gives the sort that its note names. Unless the quantity names an element, that atom can be of another element from one member to the next, as the one that binds comes first. Outside metals each face has its own zero, its vacuum level, so a change of binding energy between faces includes that of their potentials, and spectra wouldn't show it as it stands. Members can differ in their site and coverage, and their own records have the known errors."], "members": [{"member": "Si(100)-(2×1), with one OH and one H on each dimer, and every OH on the same side of the row", "note": "3d5/2 of Mo in Cl2MoO2, bonded to 2 O and 2 Cl, and to Si of the surface; its own record has a doubt; its sort is unchecked against measurements. Its energy was slow to settle, probably as electrons drifted into a level that the hole pulls down, so every functional's value may include some or all of that transfer.", "r²SCAN": 235.0, "HSE06": 235.79, "PBEsol": 234.53}, {"member": "Si₀.₅Ge₀.₅(100), with OH on each dimer's Si and H on its Ge, on alternate sides of the row", "note": "3d5/2 of Mo in Cl2HMoO2, bonded to 2 O, H and 2 Cl, and to Ge of the surface; its own record has a doubt; its sort is unchecked against measurements. Its energy was slow to settle, probably as electrons drifted into a level that the hole pulls down, so every functional's value may include some or all of that transfer.", "r²SCAN": 234.53, "HSE06": 234.97, "PBEsol": 234.2}], "agreement": {"margin": 0.1, "all methods": {"on_each_member's_sign": {"agree": 2, "disagree": 0}, "on_each_pair's_order": {"agree": 1, "disagree": 0}}, "HSE06 against r²SCAN": {"on_each_member's_sign": {"agree": 2, "disagree": 0}, "on_each_pair's_order": {"agree": 1, "disagree": 0}, "mean_difference": 0.615, "mean_absolute_difference_as_percent_of_the_mean_size": 0.3, "mean_absolute_difference_in_changes_between_members_as_percent_of_their_mean_size": 74.5}, "PBEsol against r²SCAN": {"on_each_member's_sign": {"agree": 2, "disagree": 0}, "on_each_pair's_order": {"agree": 1, "disagree": 0}, "mean_difference": -0.4, "mean_absolute_difference_as_percent_of_the_mean_size": 0.2, "mean_absolute_difference_in_changes_between_members_as_percent_of_their_mean_size": 29.8}}}, {"quantity": "shift from free MoO2Cl2's Mo bonded to 2 O and 2 Cl, in eV", "methods_and_checks": ["Plane-wave PAW DFT in VASP 6.6.1, as the difference of total energies with and without a core hole, corrected on a surface for the hole's periodic images. Each functional takes the same structure, which r²SCAN+rVV10 in our DFT code relaxed, mostly from a learned potential's proposal. Each element's binding energies are tied to one measured line, so the functionals' agreement on their size shows little, and it's their changes between members that test them. The runs have a frozen core, and on our test molecules r²SCAN's 2p shifts of Al, Si, P and S were on average 6 to 7% larger than all-electron PySCF's, by up to 0.6 eV, and some metals' were off by as large a share or more. A small shift whose initial- and final-state parts nearly cancel can be off by a larger one. A member with unlike atoms of an element gives the sort that its note names. Unless the quantity names an element, that atom can be of another element from one member to the next, as the one that binds comes first. Outside metals each face has its own zero, its vacuum level, so a change of binding energy between faces includes that of their potentials, and spectra wouldn't show it as it stands. Members can differ in their site and coverage, and their own records have the known errors."], "members": [{"member": "Si(100)-(2×1), with one OH and one H on each dimer, and every OH on the same side of the row", "note": "3d5/2 of Mo in Cl2MoO2, bonded to 2 O and 2 Cl, and to Si of the surface; counted from free MoO2Cl2's Mo bonded to 2 O and 2 Cl; its own record has a doubt; its sort is unchecked against measurements. Its energy was slow to settle, probably as electrons drifted into a level that the hole pulls down, so every functional's value may include some or all of that transfer.", "r²SCAN": -4.61, "HSE06": -4.49, "PBEsol": -4.61}, {"member": "Si₀.₅Ge₀.₅(100), with OH on each dimer's Si and H on its Ge, on alternate sides of the row", "note": "3d5/2 of Mo in Cl2HMoO2, bonded to 2 O, H and 2 Cl, and to Ge of the surface; counted from free MoO2Cl2's Mo bonded to 2 O and 2 Cl; its own record has a doubt; its sort is unchecked against measurements. Its energy was slow to settle, probably as electrons drifted into a level that the hole pulls down, so every functional's value may include some or all of that transfer.", "r²SCAN": -5.08, "HSE06": -5.3, "PBEsol": -4.94}], "agreement": {"margin": 0.1, "all methods": {"on_each_member's_sign": {"agree": 2, "disagree": 0}, "on_each_pair's_order": {"agree": 1, "disagree": 0}}, "HSE06 against r²SCAN": {"on_each_member's_sign": {"agree": 2, "disagree": 0}, "on_each_pair's_order": {"agree": 1, "disagree": 0}, "mean_difference": -0.05, "mean_absolute_difference_as_percent_of_the_mean_size": 3.5, "mean_absolute_difference_in_changes_between_members_as_percent_of_their_mean_size": 72.3}, "PBEsol against r²SCAN": {"on_each_member's_sign": {"agree": 2, "disagree": 0}, "on_each_pair's_order": {"agree": 1, "disagree": 0}, "mean_difference": 0.07, "mean_absolute_difference_as_percent_of_the_mean_size": 1.4, "mean_absolute_difference_in_changes_between_members_as_percent_of_their_mean_size": 29.8}}}, {"quantity": "O 1s binding energy from the clean face's vacuum level, in eV", "methods_and_checks": ["Plane-wave PAW DFT in VASP 6.6.1, as the difference of total energies with and without a core hole, corrected on a surface for the hole's periodic images. Each functional takes the same structure, which r²SCAN+rVV10 in our DFT code relaxed, mostly from a learned potential's proposal. Each element's binding energies are tied to one measured line, so the functionals' agreement on their size shows little, and it's their changes between members that test them. The runs have a frozen core, and on our test molecules r²SCAN's 2p shifts of Al, Si, P and S were on average 6 to 7% larger than all-electron PySCF's, by up to 0.6 eV, and some metals' were off by as large a share or more. A small shift whose initial- and final-state parts nearly cancel can be off by a larger one. A member with unlike atoms of an element gives the sort that its note names. Unless the quantity names an element, that atom can be of another element from one member to the next, as the one that binds comes first. Outside metals each face has its own zero, its vacuum level, so a change of binding energy between faces includes that of their potentials, and spectra wouldn't show it as it stands. Members can differ in their site and coverage, and their own records have the known errors."], "members": [{"member": "Si(100)-(2×1), with one OH and one H on each dimer, and every OH on the same side of the row", "note": "1s of O in Cl2MoO2, bonded to Mo, and to Si of the surface; its own record has a doubt; its sort is unchecked against measurements. Its energy was slow to settle, probably as electrons drifted into a level that the hole pulls down, so every functional's value may include some or all of that transfer.", "r²SCAN": 535.6, "HSE06": 535.78, "PBEsol": 535.64}, {"member": "Si₀.₅Ge₀.₅(100), with OH on each dimer's Si and H on its Ge, on alternate sides of the row", "note": "1s of O in Cl2HMoO2, bonded to Mo, and to Si and Ge of the surface; its sort is unchecked against measurements", "r²SCAN": 535.71, "HSE06": 535.69, "PBEsol": 535.8}], "agreement": {"margin": 0.1, "all methods": {"on_each_member's_sign": {"agree": 2, "disagree": 0}, "on_each_pair's_order": {"agree": 0, "disagree": 0, "too_close_to_tell": 1}}, "HSE06 against r²SCAN": {"on_each_member's_sign": {"agree": 2, "disagree": 0}, "on_each_pair's_order": {"agree": 0, "disagree": 0, "too_close_to_tell": 1}, "mean_difference": 0.08, "mean_absolute_difference_as_percent_of_the_mean_size": 0.0, "mean_absolute_difference_in_changes_between_members_as_percent_of_their_mean_size": 181.8}, "PBEsol against r²SCAN": {"on_each_member's_sign": {"agree": 2, "disagree": 0}, "on_each_pair's_order": {"agree": 1, "disagree": 0}, "mean_difference": 0.065, "mean_absolute_difference_as_percent_of_the_mean_size": 0.0, "mean_absolute_difference_in_changes_between_members_as_percent_of_their_mean_size": 45.5}}}, {"quantity": "shift from free MoO2Cl2's O bonded to Mo, in eV", "methods_and_checks": ["Plane-wave PAW DFT in VASP 6.6.1, as the difference of total energies with and without a core hole, corrected on a surface for the hole's periodic images. Each functional takes the same structure, which r²SCAN+rVV10 in our DFT code relaxed, mostly from a learned potential's proposal. Each element's binding energies are tied to one measured line, so the functionals' agreement on their size shows little, and it's their changes between members that test them. The runs have a frozen core, and on our test molecules r²SCAN's 2p shifts of Al, Si, P and S were on average 6 to 7% larger than all-electron PySCF's, by up to 0.6 eV, and some metals' were off by as large a share or more. A small shift whose initial- and final-state parts nearly cancel can be off by a larger one. A member with unlike atoms of an element gives the sort that its note names. Unless the quantity names an element, that atom can be of another element from one member to the next, as the one that binds comes first. Outside metals each face has its own zero, its vacuum level, so a change of binding energy between faces includes that of their potentials, and spectra wouldn't show it as it stands. Members can differ in their site and coverage, and their own records have the known errors."], "members": [{"member": "Si(100)-(2×1), with one OH and one H on each dimer, and every OH on the same side of the row", "note": "1s of O in Cl2MoO2, bonded to Mo, and to Si of the surface; counted from free MoO2Cl2's O bonded to Mo; its own record has a doubt; its sort is unchecked against measurements. Its energy was slow to settle, probably as electrons drifted into a level that the hole pulls down, so every functional's value may include some or all of that transfer.", "r²SCAN": -2.79, "HSE06": -2.66, "PBEsol": -2.83}, {"member": "Si₀.₅Ge₀.₅(100), with OH on each dimer's Si and H on its Ge, on alternate sides of the row", "note": "1s of O in Cl2HMoO2, bonded to Mo, and to Si and Ge of the surface; counted from free MoO2Cl2's O bonded to Mo; its sort is unchecked against measurements", "r²SCAN": -2.68, "HSE06": -2.75, "PBEsol": -2.67}], "agreement": {"margin": 0.1, "all methods": {"on_each_member's_sign": {"agree": 2, "disagree": 0}, "on_each_pair's_order": {"agree": 0, "disagree": 0, "too_close_to_tell": 1}}, "HSE06 against r²SCAN": {"on_each_member's_sign": {"agree": 2, "disagree": 0}, "on_each_pair's_order": {"agree": 0, "disagree": 0, "too_close_to_tell": 1}, "mean_difference": 0.03, "mean_absolute_difference_as_percent_of_the_mean_size": 3.7, "mean_absolute_difference_in_changes_between_members_as_percent_of_their_mean_size": 181.8}, "PBEsol against r²SCAN": {"on_each_member's_sign": {"agree": 2, "disagree": 0}, "on_each_pair's_order": {"agree": 1, "disagree": 0}, "mean_difference": -0.015, "mean_absolute_difference_as_percent_of_the_mean_size": 0.9, "mean_absolute_difference_in_changes_between_members_as_percent_of_their_mean_size": 45.5}}}, {"quantity": "Cl 2p3/2 binding energy from the clean face's vacuum level, in eV", "methods_and_checks": ["Plane-wave PAW DFT in VASP 6.6.1, as the difference of total energies with and without a core hole, corrected on a surface for the hole's periodic images. Each functional takes the same structure, which r²SCAN+rVV10 in our DFT code relaxed, mostly from a learned potential's proposal. Each element's binding energies are tied to one measured line, so the functionals' agreement on their size shows little, and it's their changes between members that test them. The runs have a frozen core, and on our test molecules r²SCAN's 2p shifts of Al, Si, P and S were on average 6 to 7% larger than all-electron PySCF's, by up to 0.6 eV, and some metals' were off by as large a share or more. A small shift whose initial- and final-state parts nearly cancel can be off by a larger one. A member with unlike atoms of an element gives the sort that its note names. Unless the quantity names an element, that atom can be of another element from one member to the next, as the one that binds comes first. Outside metals each face has its own zero, its vacuum level, so a change of binding energy between faces includes that of their potentials, and spectra wouldn't show it as it stands. Members can differ in their site and coverage, and their own records have the known errors."], "members": [{"member": "Si(100)-(2×1), with one OH and one H on each dimer, and every OH on the same side of the row", "note": "2p3/2 of Cl in Cl2MoO2, bonded to Mo; its own record has a doubt; its sort is unchecked against measurements. Its energy was slow to settle, probably as electrons drifted into a level that the hole pulls down, so every functional's value may include some or all of that transfer.", "r²SCAN": 202.87, "HSE06": 203.05, "PBEsol": 202.88}, {"member": "Si₀.₅Ge₀.₅(100), with OH on each dimer's Si and H on its Ge, on alternate sides of the row", "note": "2p3/2 of Cl in Cl2HMoO2, bonded to Mo; its sort is unchecked against measurements", "r²SCAN": 202.49, "HSE06": 202.43, "PBEsol": 202.58}], "agreement": {"margin": 0.1, "all methods": {"on_each_member's_sign": {"agree": 2, "disagree": 0}, "on_each_pair's_order": {"agree": 1, "disagree": 0}}, "HSE06 against r²SCAN": {"on_each_member's_sign": {"agree": 2, "disagree": 0}, "on_each_pair's_order": {"agree": 1, "disagree": 0}, "mean_difference": 0.06, "mean_absolute_difference_as_percent_of_the_mean_size": 0.1, "mean_absolute_difference_in_changes_between_members_as_percent_of_their_mean_size": 63.2}, "PBEsol against r²SCAN": {"on_each_member's_sign": {"agree": 2, "disagree": 0}, "on_each_pair's_order": {"agree": 1, "disagree": 0}, "mean_difference": 0.05, "mean_absolute_difference_as_percent_of_the_mean_size": 0.0, "mean_absolute_difference_in_changes_between_members_as_percent_of_their_mean_size": 21.1}}}, {"quantity": "shift from free MoO2Cl2's Cl bonded to Mo, in eV", "methods_and_checks": ["Plane-wave PAW DFT in VASP 6.6.1, as the difference of total energies with and without a core hole, corrected on a surface for the hole's periodic images. Each functional takes the same structure, which r²SCAN+rVV10 in our DFT code relaxed, mostly from a learned potential's proposal. Each element's binding energies are tied to one measured line, so the functionals' agreement on their size shows little, and it's their changes between members that test them. The runs have a frozen core, and on our test molecules r²SCAN's 2p shifts of Al, Si, P and S were on average 6 to 7% larger than all-electron PySCF's, by up to 0.6 eV, and some metals' were off by as large a share or more. A small shift whose initial- and final-state parts nearly cancel can be off by a larger one. A member with unlike atoms of an element gives the sort that its note names. Unless the quantity names an element, that atom can be of another element from one member to the next, as the one that binds comes first. Outside metals each face has its own zero, its vacuum level, so a change of binding energy between faces includes that of their potentials, and spectra wouldn't show it as it stands. Members can differ in their site and coverage, and their own records have the known errors."], "members": [{"member": "Si(100)-(2×1), with one OH and one H on each dimer, and every OH on the same side of the row", "note": "2p3/2 of Cl in Cl2MoO2, bonded to Mo; counted from free MoO2Cl2's Cl bonded to Mo; its own record has a doubt; its sort is unchecked against measurements. Its energy was slow to settle, probably as electrons drifted into a level that the hole pulls down, so every functional's value may include some or all of that transfer.", "r²SCAN": -3.67, "HSE06": -3.54, "PBEsol": -3.69}, {"member": "Si₀.₅Ge₀.₅(100), with OH on each dimer's Si and H on its Ge, on alternate sides of the row", "note": "2p3/2 of Cl in Cl2HMoO2, bonded to Mo; counted from free MoO2Cl2's Cl bonded to Mo; its sort is unchecked against measurements", "r²SCAN": -4.05, "HSE06": -4.16, "PBEsol": -3.98}], "agreement": {"margin": 0.1, "all methods": {"on_each_member's_sign": {"agree": 2, "disagree": 0}, "on_each_pair's_order": {"agree": 1, "disagree": 0}}, "HSE06 against r²SCAN": {"on_each_member's_sign": {"agree": 2, "disagree": 0}, "on_each_pair's_order": {"agree": 1, "disagree": 0}, "mean_difference": 0.01, "mean_absolute_difference_as_percent_of_the_mean_size": 3.1, "mean_absolute_difference_in_changes_between_members_as_percent_of_their_mean_size": 63.2}, "PBEsol against r²SCAN": {"on_each_member's_sign": {"agree": 2, "disagree": 0}, "on_each_pair's_order": {"agree": 1, "disagree": 0}, "mean_difference": 0.025, "mean_absolute_difference_as_percent_of_the_mean_size": 1.2, "mean_absolute_difference_in_changes_between_members_as_percent_of_their_mean_size": 23.7}}}, {"quantity": "shift from the substrate's own line, of a surface atom that the species has changed, in eV", "methods_and_checks": ["Plane-wave PAW DFT in VASP 6.6.1, as the difference of total energies with and without a core hole, corrected on a surface for the hole's periodic images. Each functional takes the same structure, which r²SCAN+rVV10 in our DFT code relaxed, mostly from a learned potential's proposal. Each element's binding energies are tied to one measured line, so the functionals' agreement on their size shows little, and it's their changes between members that test them. The runs have a frozen core, and on our test molecules r²SCAN's 2p shifts of Al, Si, P and S were on average 6 to 7% larger than all-electron PySCF's, by up to 0.6 eV, and some metals' were off by as large a share or more. A small shift whose initial- and final-state parts nearly cancel can be off by a larger one. A member with unlike atoms of an element gives the sort that its note names. Unless the quantity names an element, that atom can be of another element from one member to the next, as the one that binds comes first. Outside metals each face has its own zero, its vacuum level, so a change of binding energy between faces includes that of their potentials, and spectra wouldn't show it as it stands. Members can differ in their site and coverage, and their own records have the known errors."], "members": [{"member": "Si(100)-(2×1), with one OH and one H on each dimer, and every OH on the same side of the row", "note": "2p3/2 of surface Si bonded to O and 2 Si, and to O of the species; its sort is unchecked against measurements", "r²SCAN": 1.78, "HSE06": 1.79, "PBEsol": 1.57}, {"member": "Si₀.₅Ge₀.₅(100), with OH on each dimer's Si and H on its Ge, on alternate sides of the row", "note": "3d5/2 of surface Ge bonded to 2 Si and Ge, and to O of the species; its sort is unchecked against measurements", "r²SCAN": 0.76, "HSE06": 0.81, "PBEsol": 0.68}], "agreement": {"margin": 0.1, "all methods": {"on_each_member's_sign": {"agree": 2, "disagree": 0}, "on_each_pair's_order": {"agree": 1, "disagree": 0}}, "HSE06 against r²SCAN": {"on_each_member's_sign": {"agree": 2, "disagree": 0}, "on_each_pair's_order": {"agree": 1, "disagree": 0}, "mean_difference": 0.03, "mean_absolute_difference_as_percent_of_the_mean_size": 2.4, "mean_absolute_difference_in_changes_between_members_as_percent_of_their_mean_size": 3.9}, "PBEsol against r²SCAN": {"on_each_member's_sign": {"agree": 2, "disagree": 0}, "on_each_pair's_order": {"agree": 1, "disagree": 0}, "mean_difference": -0.145, "mean_absolute_difference_as_percent_of_the_mean_size": 11.4, "mean_absolute_difference_in_changes_between_members_as_percent_of_their_mean_size": 12.7}}}]}